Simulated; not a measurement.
{"material": "Pd(111) on LiAlO₂(100) (γ-LiAlO₂ structure)", "family": "metal films on oxides and halides", "design": {"metal": "Pd(111)", "substrate": "LiAlO2(100)"}, "interface": "Pd(111) on LiAlO₂(100) (γ-LiAlO₂ structure)", "metal_structure": "fcc", "model": "A clean film on a clean face, at 0 K. It is strained to a common cell with at least six of its atoms to a layer, and never to a smaller one or a multiple of that, even where the two lattices match, so it usually meets the face at many different sites. The work of adhesion is the work to part them, or twice the metal's surface energy if that is less. The contact angle follows from it by the Young–Dupré equation.", "method": "r²SCAN+rVV10 with PAW, in the DFT code. The learned potential PET-MAD searched for the face's reconstruction and the film's placing, and DFT relaxed the lowest that it found, with the ceramic's lower half held and the film's outer layers rigid. There is no dipole correction. The search had left different reconstructions on the slab's top and its underside, and the film was laid on each. The first is the top's, and the second is the underside's, copied to the top. The work is counted from the more stable interface, which is the second, to the lower of the two bare slabs and of the two free films. The structures, the distances and the work before the sides relax are that interface's. The ceramic's surface energy is that of a slab with the lower of those two reconstructions on both sides, by r²SCAN+rVV10, with its own PAW datasets and a smooth cutoff centred on 540 eV. Each material's crystal, the ceramic's surface energy and the metal's were calculated once beforehand, and aren't among this design's timed runs. The crystals are from the DFT code, and a surface energy whose method isn't given above is from the DFT code.", "check_against_measurements": {"summary": "The work of adhesion was compared with published wetting, mostly read at second hand (Harding 1970, Ogino 1973, Li 1992, Gladkikh 2015, and others). Nearly all is of liquid drops, whose works were divided by 0.78, the median ratio of the liquids' measured tensions to the calculated surface energies. On 46 pairs, changes were 0.73 J/m² off, against 0.84 for predicting none, but changes of substrate alone were no better than predicting none, and Fe, Co and Ni on silica came out about 1 J/m² too low. So the least change is supported only for a change of metal. A single contact angle, fitted to all pairs, does better, at 0.60. Pairs that reacted in the laboratory were left out, though some are allowed here, such as Ti on MgO. The angle was not scored, and the height and the barrier are unchecked. Three pairs that were found later, on Y₂O₃ and BaTiO₃, were missed by 0.4 to 0.6 J/m², and leave those figures nearly as they are. Only 16 of the listed crystals were compared, so the rest are unchecked, as are films of Sb, Bi and compounds.", "properties": {"work of adhesion": {"bar": "missed, with an error in a change of 0.73 J/m² where at most 0.45 was allowed, and 73% of signs right where 80% were needed", "least_change_taken_as_resolved": "0.8 J/m²"}}, "failed": {"a work of adhesion's change between two substrates": "an error in a change of 0.68 J/m², against a bar of 0.45 and 0.60 for predicting no change"}}, "caution": "Some of these results are doubtful; see the notes after them.", "work_of_adhesion_J_per_m2": 0.93, "work_to_part_J_per_m2": 0.93, "work_to_part_before_sides_relax_J_per_m2": 1.84, "work_to_part_by_PET_MAD_J_per_m2": null, "given_back_as_sides_relax_J_per_m2": {"film": 0.04, "ceramic": 0.87}, "contact_angle_degrees": 120, "metal_surface_energy_J_per_m2": 1.89, "ceramic_surface_energy_mean_of_both_faces_J_per_m2": 1.15, "first_layer_above_highest_ceramic_atom_angstrom": 2.13, "first_layer_to_nearest_ceramic_atom": {"Pd–O": {"least_angstrom": 2.08, "mean_angstrom": 2.83, "film_atoms": 15, "film_atoms_near_the_least": 3, "near_means_within_angstrom": 0.35}, "Pd–Al": {"least_angstrom": 2.42, "mean_angstrom": 3.08, "film_atoms": 15, "film_atoms_near_the_least": 3, "near_means_within_angstrom": 0.35}, "Pd–Li": {"least_angstrom": 2.72, "mean_angstrom": 3.2, "film_atoms": 15, "film_atoms_near_the_least": 8, "near_means_within_angstrom": 0.35}}, "in_the_top_angstrom_of_a_cell_of_the_bare_face": "4 O, 2 Li and 2 Al, for the reconstruction under the film", "area_angstrom2": 96.2, "film_principal_strains": [0.0081, -0.0303], "angle_as_laid_between_film_shortest_in_plane_bond_and_face_shortest_repeat_degrees": 8.6, "k_mesh": [3, 2, 1], "electron_barrier_with_HSE06_edges_eV": 3.61, "ceramic_HSE06_gap_on_its_mesh_eV": 6.6, "barrier_range_over_the_middle_atoms_eV": 0.5, "barrier_definition": "The bulk's HSE06 conduction edge, lined up on the electrostatic potential at the slab's middle atoms, less the slab's r²SCAN+rVV10 Fermi level. The range is the span of those atoms' line-ups. That span is between single sites of a thin, relaxed slab, and isn't the mean's error. In 173 test designs the innermost atoms alone moved the mean by at most about 0.25 eV.", "crystals": ["LiAlO₂ is indexed in P41212, with a = 5.143 Å, c = 6.233 Å, as DFT relaxed it. It started from the Crystallography Open Database's entry 4002659, which PET-MAD relaxed first."], "structure_relaxed_by_PET_MAD": {"cell_angstrom": [[5.143, 6.233, 0.0], [-10.285, 6.233, 0.0], [0.0, 0.0, 28.448]], "elements": ["O", "O", "O", "Al", "Al", "Al", "Li", "Li", "Li", "O", "O", "O", "O", "O", "O", "Li", "Li", "Li", "Al", "Al", "Al", "O", "O", "O", "O", "O", "O", "Al", "Al", "Al", "Li", "Li", "Li", "O", "O", "O", "O", "O", "O", "Li", "Li", "Li", "Al", "Al", "Al", "O", "O", "O", "O", "O", "O", "Al", "Al", "Al", "Li", "Li", "Li", "O", "O", "O", "O", "O", "O", "Li", "Li", "Li", "Al", "Al", "Al", "O", "O", "O", "O", "O", "O", "Al", "Al", "Al", "Li", "Li", "Li", "O", "O", "O", "O", "O", "O", "Li", "Li", "Li", "Al", "Al", "Al", "O", "O", "O", "Pd", "Pd", "Pd", "Pd", "Pd", "Pd", "Pd", "Pd", "Pd", "Pd", "Pd", "Pd", "Pd", "Pd", "Pd", "Pd", "Pd", "Pd", "Pd", "Pd", "Pd", "Pd", "Pd", "Pd", "Pd", "Pd", "Pd", "Pd", "Pd", "Pd", "Pd", "Pd", "Pd", "Pd", "Pd", "Pd", "Pd", "Pd", "Pd", "Pd", "Pd", "Pd", "Pd", "Pd", "Pd", "Pd", "Pd", "Pd", "Pd", "Pd", "Pd", "Pd", "Pd", "Pd", "Pd", "Pd", "Pd", "Pd", "Pd", "Pd"], "positions_angstrom": [[-6.729, 4.711, 5.5], [3.556, 4.711, 5.5], [-1.586, 4.711, 5.5], [-3.351, 7.705, 5.856], [-8.494, 7.705, 5.856], [1.791, 7.705, 5.856], [-3.371, 10.859, 5.553], [1.772, 4.626, 5.553], [-3.371, 4.626, 5.553], [-1.681, 7.628, 5.662], [-6.823, 7.628, 5.662], [-1.681, 1.396, 5.662], [-4.282, 6.294, 5.994], [-9.425, 6.294, 5.994], [0.86, 6.294, 5.994], [-0.928, 9.353, 5.992], [-6.071, 9.353, 5.992], [-0.928, 3.12, 5.992], [-0.912, 6.111, 6.153], [-6.055, 6.111, 6.153], [4.23, 6.111, 6.153], [-4.086, 9.188, 6.252], [1.057, 2.955, 6.252], [-4.086, 2.955, 6.252], [-6.168, 6.112, 7.959], [4.117, 6.112, 7.959], [-1.026, 6.112, 7.959], [-4.287, 9.37, 8.02], [0.855, 3.137, 8.02], [-4.287, 3.137, 8.02], [-4.254, 6.19, 8.099], [-9.396, 6.19, 8.099], [0.889, 6.19, 8.099], [-0.87, 9.458, 8.186], [-6.012, 9.458, 8.186], [-0.87, 3.225, 8.186], [-3.424, 10.778, 8.563], [1.718, 4.545, 8.563], [-3.424, 4.545, 8.563], [-1.612, 7.791, 8.671], [-6.755, 7.791, 8.671], [-1.612, 1.558, 8.671], [-6.813, 4.675, 8.729], [3.472, 4.675, 8.729], [-1.671, 4.675, 8.729], [-3.638, 7.921, 8.777], [-8.781, 7.921, 8.777], [1.504, 7.921, 8.777], [-6.645, 4.798, 10.492], [3.615, 4.798, 10.489], [-1.51, 4.8, 10.492], [-3.468, 7.777, 10.538], [-8.611, 7.77, 10.544], [1.668, 7.781, 10.549], [-3.488, 10.896, 10.7], [1.64, 4.653, 10.69], [-3.493, 4.656, 10.662], [-1.719, 7.663, 10.726], [-6.86, 7.65, 10.72], [-1.726, 1.434, 10.718], [-4.271, 6.34, 11.103], [-9.452, 6.345, 11.084], [0.845, 6.353, 11.127], [-0.93, 9.347, 11.217], [-6.098, 9.348, 11.198], [-0.926, 3.117, 11.224], [-0.898, 6.223, 11.307], [-6.011, 6.223, 11.29], [4.239, 6.224, 11.284], [-4.128, 9.178, 11.34], [1.05, 2.937, 11.384], [-4.094, 2.962, 11.378], [-6.147, 6.122, 13.056], [4.072, 6.124, 13.047], [-1.082, 6.113, 13.073], [-4.258, 9.387, 13.104], [0.914, 3.054, 13.167], [-4.252, 3.106, 13.152], [-9.38, 6.269, 13.211], [0.923, 6.245, 13.277], [-4.207, 6.302, 13.328], [-0.869, 9.479, 13.276], [-6.014, 9.512, 13.274], [-0.85, 3.248, 13.286], [-3.397, 10.867, 13.421], [1.726, 4.554, 13.576], [-3.424, 4.585, 13.616], [-1.752, 7.812, 13.68], [-6.825, 7.81, 13.633], [-1.733, 1.58, 13.634], [-6.846, 4.701, 13.792], [3.441, 4.707, 13.858], [-1.692, 4.681, 13.873], [-3.61, 8.025, 13.987], [-8.682, 7.853, 13.918], [1.562, 7.917, 13.925], [-5.525, 6.739, 16.14], [-3.753, 8.754, 15.991], [-6.514, 9.245, 16.144], [-9.278, 9.704, 16.169], [-2.084, 10.911, 16.196], [-4.804, 11.3, 16.085], [-7.545, 11.753, 16.169], [-10.31, 12.15, 16.142], [-2.722, 6.304, 16.169], [-3.143, 13.452, 15.94], [-5.836, 13.805, 16.175], [-8.6, 14.226, 15.993], [-1.028, 8.424, 16.192], [-6.852, 16.279, 16.219], [0.673, 10.508, 16.107], [-4.237, 5.833, 18.439], [-2.514, 7.912, 18.435], [-5.248, 8.321, 18.415], [-7.99, 8.743, 18.416], [-0.796, 10.008, 18.442], [-3.561, 10.37, 18.403], [-6.276, 10.83, 18.428], [-9.025, 11.239, 18.452], [-11.769, 11.651, 18.453], [-1.861, 12.504, 18.391], [-4.55, 12.883, 18.405], [-7.32, 13.333, 18.415], [-10.042, 13.732, 18.42], [-5.579, 15.38, 18.467], [-8.357, 15.799, 18.422], [-2.959, 4.921, 20.702], [-1.244, 6.999, 20.702], [-3.987, 7.414, 20.702], [-6.73, 7.83, 20.702], [0.47, 9.077, 20.702], [-2.273, 9.492, 20.702], [-5.016, 9.908, 20.702], [-7.758, 10.323, 20.702], [-10.501, 10.739, 20.702], [-0.559, 11.57, 20.702], [-3.302, 11.985, 20.702], [-6.044, 12.401, 20.702], [-8.787, 12.816, 20.702], [-4.33, 14.479, 20.702], [-7.073, 14.894, 20.702], [-5.473, 6.86, 22.948], [-3.759, 8.938, 22.948], [-6.501, 9.354, 22.948], [-9.244, 9.769, 22.948], [-2.044, 11.016, 22.948], [-4.787, 11.431, 22.948], [-7.53, 11.847, 22.948], [-10.273, 12.262, 22.948], [-2.73, 6.445, 22.948], [-3.073, 13.509, 22.948], [-5.816, 13.924, 22.948], [-8.558, 14.34, 22.948], [-1.016, 8.523, 22.948], [-6.844, 16.418, 22.948], [0.698, 10.6, 22.948]]}, "structure_relaxed_by_DFT": {"cell_angstrom": [[5.143, 6.233, 0.0], [-10.285, 6.233, 0.0], [0.0, 0.0, 28.448]], "elements": ["O", "O", "O", "Al", "Al", "Al", "Li", "Li", "Li", "O", "O", "O", "O", "O", "O", "Li", "Li", "Li", "Al", "Al", "Al", "O", "O", "O", "O", "O", "O", "Al", "Al", "Al", "Li", "Li", "Li", "O", "O", "O", "O", "O", "O", "Li", "Li", "Li", "Al", "Al", "Al", "O", "O", "O", "O", "O", "O", "Al", "Al", "Al", "Li", "Li", "Li", "O", "O", "O", "O", "O", "O", "Li", "Li", "Li", "Al", "Al", "Al", "O", "O", "O", "O", "O", "O", "Al", "Al", "Al", "Li", "Li", "Li", "O", "O", "O", "O", "O", "O", "Li", "Li", "Li", "Al", "Al", "Al", "O", "O", "O", "Pd", "Pd", "Pd", "Pd", "Pd", "Pd", "Pd", "Pd", "Pd", "Pd", "Pd", "Pd", "Pd", "Pd", "Pd", "Pd", "Pd", "Pd", "Pd", "Pd", "Pd", "Pd", "Pd", "Pd", "Pd", "Pd", "Pd", "Pd", "Pd", "Pd", "Pd", "Pd", "Pd", "Pd", "Pd", "Pd", "Pd", "Pd", "Pd", "Pd", "Pd", "Pd", "Pd", "Pd", "Pd", "Pd", "Pd", "Pd", "Pd", "Pd", "Pd", "Pd", "Pd", "Pd", "Pd", "Pd", "Pd", "Pd", "Pd", "Pd"], "positions_angstrom": [[-6.729, 4.711, 5.5], [3.556, 4.711, 5.5], [-1.586, 4.711, 5.5], [-3.351, 7.705, 5.856], [-8.494, 7.705, 5.856], [1.791, 7.705, 5.856], [-3.371, 10.859, 5.553], [1.772, 4.626, 5.553], [-3.371, 4.626, 5.553], [-1.681, 7.628, 5.662], [-6.823, 7.628, 5.662], [-1.681, 1.396, 5.662], [-4.282, 6.294, 5.994], [-9.425, 6.294, 5.994], [0.86, 6.294, 5.994], [-0.928, 9.353, 5.992], [-6.071, 9.353, 5.992], [-0.928, 3.12, 5.992], [-0.912, 6.111, 6.153], [-6.055, 6.111, 6.153], [4.23, 6.111, 6.153], [-4.086, 9.188, 6.252], [1.057, 2.955, 6.252], [-4.086, 2.955, 6.252], [-6.168, 6.112, 7.959], [4.117, 6.112, 7.959], [-1.026, 6.112, 7.959], [-4.287, 9.37, 8.02], [0.855, 3.137, 8.02], [-4.287, 3.137, 8.02], [-4.254, 6.19, 8.099], [-9.396, 6.19, 8.099], [0.889, 6.19, 8.099], [-0.87, 9.458, 8.186], [-6.012, 9.458, 8.186], [-0.87, 3.225, 8.186], [-3.424, 10.778, 8.563], [1.718, 4.545, 8.563], [-3.424, 4.545, 8.563], [-1.612, 7.791, 8.671], [-6.755, 7.791, 8.671], [-1.612, 1.558, 8.671], [-6.813, 4.675, 8.729], [3.472, 4.675, 8.729], [-1.671, 4.675, 8.729], [-3.638, 7.921, 8.777], [-8.781, 7.921, 8.777], [1.504, 7.921, 8.777], [-6.659, 4.792, 10.497], [3.604, 4.792, 10.494], [-1.523, 4.795, 10.497], [-3.481, 7.776, 10.534], [-8.623, 7.768, 10.536], [1.658, 7.779, 10.541], [-3.514, 10.893, 10.651], [1.62, 4.656, 10.649], [-3.511, 4.659, 10.628], [-1.735, 7.66, 10.737], [-6.875, 7.646, 10.731], [-1.739, 1.427, 10.727], [-4.283, 6.343, 11.126], [-9.459, 6.345, 11.1], [0.834, 6.355, 11.139], [-0.942, 9.342, 11.201], [-6.114, 9.345, 11.194], [-0.942, 3.112, 11.213], [-0.912, 6.218, 11.303], [-6.027, 6.217, 11.288], [4.228, 6.218, 11.282], [-4.141, 9.182, 11.334], [1.04, 2.942, 11.368], [-4.103, 2.967, 11.359], [-6.172, 6.11, 13.053], [4.06, 6.109, 13.044], [-1.1, 6.102, 13.068], [-4.276, 9.372, 13.093], [0.894, 3.058, 13.139], [-4.265, 3.098, 13.124], [-9.38, 6.27, 13.176], [0.924, 6.245, 13.224], [-4.21, 6.293, 13.254], [-0.881, 9.473, 13.262], [-6.032, 9.502, 13.273], [-0.87, 3.244, 13.263], [-3.428, 10.85, 13.456], [1.704, 4.547, 13.584], [-3.452, 4.573, 13.625], [-1.771, 7.802, 13.647], [-6.855, 7.8, 13.599], [-1.744, 1.567, 13.615], [-6.866, 4.687, 13.787], [3.422, 4.699, 13.86], [-1.715, 4.67, 13.863], [-3.626, 8.004, 13.972], [-8.706, 7.866, 13.913], [1.551, 7.912, 13.898], [-5.509, 6.738, 16.129], [-3.738, 8.759, 15.988], [-6.491, 9.246, 16.121], [-9.257, 9.697, 16.157], [-2.055, 10.912, 16.186], [-4.78, 11.302, 16.061], [-7.515, 11.741, 16.158], [-10.295, 12.147, 16.119], [-2.702, 6.31, 16.143], [-3.124, 13.448, 15.929], [-5.821, 13.806, 16.179], [-8.579, 14.211, 15.974], [-1.007, 8.423, 16.18], [-6.834, 16.291, 16.194], [0.703, 10.506, 16.074], [-4.229, 5.84, 18.408], [-2.505, 7.921, 18.407], [-5.24, 8.326, 18.386], [-7.983, 8.751, 18.387], [-0.783, 10.013, 18.416], [-3.554, 10.376, 18.37], [-6.266, 10.834, 18.401], [-9.02, 11.243, 18.424], [-11.763, 11.66, 18.423], [-1.854, 12.516, 18.366], [-4.541, 12.889, 18.38], [-7.318, 13.343, 18.389], [-10.033, 13.732, 18.387], [-5.574, 15.392, 18.441], [-8.354, 15.808, 18.386], [-2.957, 4.932, 20.661], [-1.243, 7.01, 20.661], [-3.986, 7.425, 20.661], [-6.729, 7.841, 20.661], [0.471, 9.087, 20.661], [-2.272, 9.503, 20.661], [-5.014, 9.918, 20.661], [-7.757, 10.334, 20.661], [-10.5, 10.75, 20.661], [-0.557, 11.581, 20.661], [-3.3, 11.996, 20.661], [-6.043, 12.412, 20.661], [-8.786, 12.827, 20.661], [-4.329, 14.489, 20.661], [-7.072, 14.905, 20.661], [-5.472, 6.871, 22.908], [-3.757, 8.949, 22.908], [-6.5, 9.364, 22.908], [-9.243, 9.78, 22.908], [-2.043, 11.027, 22.908], [-4.786, 11.442, 22.908], [-7.529, 11.858, 22.908], [-10.271, 12.273, 22.908], [-2.729, 6.456, 22.908], [-3.072, 13.52, 22.908], [-5.814, 13.935, 22.908], [-8.557, 14.351, 22.908], [-1.015, 8.533, 22.908], [-6.843, 16.428, 22.908], [0.7, 10.611, 22.908]]}, "notes_on_the_results": {"warnings": ["The ceramic's top, from which the height is taken, is at its highest O, and 0.25 Å above the bare face's. Of the atoms in its outer 1 Å, 3 of 12 O have risen by 0.18 to 0.25 Å, 3 of 6 Al have risen by 0.43 to 0.51 Å, 1 of 12 O has sunk by 0.11 Å and 2 of 6 Li have sunk by 0.11 Å. The rest have kept their heights within 0.1 Å.", "The film lies on a reconstruction that, when bare, is 0.44 J/m² above the other. The work to part assumes that the face has time to rebuild as it's bared, and would be 1.37 J/m² if it hadn't. A film that is laid cold may stay on the lower reconstruction, where it takes 0.73 J/m² to part.", "The face's reconstructions come from short searches, so the film or the bare face may prefer yet another."], "why_null": "work_to_part_by_PET_MAD_J_per_m2 wasn't calculated for the slabs that give the work to part."}, "run_times": ["search of a film's placings with PET-MAD (156 atoms): 138 s on 16 vCPUs (AMD EPYC).", "r²SCAN+rVV10 relaxation of a slab, 5 runs (60 to 156 atoms): 37 to 289 s each on 16 vCPUs (AMD EPYC, Intel Xeon).", "r²SCAN+rVV10 single point of a bare slab, 2 runs (96 atoms): 20 to 39 s each on 16 vCPUs (Intel Xeon).", "r²SCAN+rVV10 single point of a bare film in the DFT code, 2 runs (60 atoms): 73 to 80 s each on 16 vCPUs (Intel Xeon).", "r²SCAN+rVV10 single point of a joined cell, 2 runs (156 atoms): 69 to 77 s each on 16 vCPUs (AMD EPYC).", "r²SCAN+rVV10 single point of a crystal (16 atoms): 6 s on 16 vCPUs (Intel Xeon).", "HSE06 single point of a crystal (16 atoms): 14 s on 16 vCPUs (Intel Xeon).", "search of a film's placings with PET-MAD (156 atoms): 122 s on 16 vCPUs (AMD EPYC).", "r²SCAN+rVV10 relaxation of a joined cell (156 atoms): 315 s on 16 vCPUs (Intel Xeon).", "r²SCAN+rVV10 relaxation of a bare slab, 2 runs (96 atoms): 94 to 469 s each on 16 vCPUs (Intel Xeon).", "r²SCAN+rVV10 relaxation of a bare film in the DFT code, 2 runs (60 atoms): 99 to 233 s each on 16 vCPUs (Intel Xeon)."]}